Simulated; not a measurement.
{"formula": "Ba2LaInO5", "space_group": "Cmc2_1", "property": "refractive index and optical absorption", "method": {"name": "r²SCAN by independent particles, moved to HSE06's gap, without excitons, local fields, phonons or spin–orbit coupling", "program": "dft", "known_error": "In our tests on 54 crystals with direct gaps over 1.2 eV, it missed the refractive index measured below the gap by 3% on average, while Abbe numbers were about a quarter too high, and absorption near the edge was often only half the measured."}, "notes": ["r²SCAN misplaces the f levels of La, so the transitions from or to them are unreliable.", "The onsets share the error of HSE06's gap. In our tests on 31 oxides and halides of Zn, Cd, Ga, In, Ge, Sn or Sb, HSE06's gap was nearly always narrower than the measured one, by 0.55 eV on average.", "The remaining notes are on the crystal's structure and ground state.", "The gap in r²SCAN is typically 20 to 30% too narrow, by our tests."], "structure": {"cell": {"a": 3.704, "b": 14.863, "c": 11.48}, "sites": [["Ba", "4a", 0, 0.1029, 0], ["Ba", "4a", 0, 0.1366, 0.3992], ["La", "4a", 0, 0.2174, 0.6815], ["In", "4a", 0, 0.4775, 0.2341], ["O", "4a", 0, 0.0491, 0.6519], ["O", "4a", 0, 0.2786, 0.043], ["O", "4a", 0, 0.3267, 0.3053], ["O", "4a", 0, 0.3774, 0.6946], ["O", "4a", 0, 0.4903, 0.91]], "relaxed_in": "r²SCAN", "starting_structure": "a calculated one from the Alexandria database"}, "values": {"refractive_index_at_long_wavelengths": 1.98, "electronic_permittivity": 3.92, "refractive_index_at_589_nm": 2.02, "refractive_index_at_589_nm_by_polarisation": {"along a": 2.05, "along b": 2.04, "along c": 1.99}, "birefringence_at_long_wavelengths": 0.054, "birefringence_at_589_nm": 0.058, "abbe_number": 31, "onset_of_direct_absorption_at_1_per_μm_eV": 4.2, "onset_above_band_gap_eV": 0.34, "onset_of_direct_absorption_at_10_per_μm_eV": 5.02, "direct_absorption_at_589_nm_per_μm": 0, "efficiency_of_an_ideal_solar_cell_0.5_μm_thick_by_direct_absorption_percent": 0.0}, "ground_state": {"method": "r²SCAN", "program": "dft", "energy_above_hull_meV_per_atom": 53, "magnetic_order": "none"}, "notes_on_the_results": {"notes": ["Every transition is moved up by 0.94 eV, which makes the least direct gap 4.03 eV, as in HSE06. The band gap in HSE06 is 3.86 eV, and without phonons nothing is absorbed between the two.", "The transition across r²SCAN's least direct gap, at Γ, is weak: its Kane energy 2|p|²/m is 0.03 eV, as a mean over polarisations (0.00 along a, 0.00 along b and 0.09 along c). The first transition at that point whose mean Kane energy is 1 eV or more lies 0.15 eV higher.", "Some polarisation reaches 1 per μm at 4.16 eV, and at 4.27 eV all of them do, a spread of 0.11 eV. By axis, it is first reached at 4.24 eV along a, 4.16 eV along b and 4.27 eV along c.", "Up to 11 eV, the mean ε₂, smoothed, has peaks of 4.9 at 7.4 eV and 5.0 at 8.3 eV."]}, "run_times": {"this_property": ["HSE06 single point (18 atoms, 48 k-points): 39 s on 16 vCPUs (AMD EPYC).", "r²SCAN single point with independent-particle optics, 2 runs (18 atoms, 81 k-points): 44 s (1 k-point for the optics, 76 empty bands) and 18 min (108 empty bands) on 4 vCPUs (AMD EPYC).", "Together these used 87 vCPU-minutes."]}}